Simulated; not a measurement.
{"formula": "Ag2SO4", "space_group": "Fddd", "property": "relaxed structure and ground state", "method": {"name": "vdW-DF-cx", "program": "VASP 6.6.1", "in_general": "The crystal is relaxed with density functional theory in VASP, a plane-wave PAW code, using vdW-DF-cx, a nonlocal van der Waals functional, with spin. DFT starts from a learned potential's guess (PET-MAD or PET-OMat) where that lies near the starting structure, and from the starting structure too where the guess goes far. A few collinear magnetic orders are tried wherever a moment survives, and the relaxation keeps the starting symmetry unless such an order lowers it. All this is at 0 K, for perfectly ordered crystals, without zero-point energy, spin–orbit coupling or a Hubbard U. VASP gives the energies, forces and stresses, and our own optimiser moves the atoms and the cell, with the stress corrected for the finite cutoff."}, "structure": {"origin_choice": 2, "cell": {"a": 5.491, "b": 11.122, "c": 12.455}, "sites": [["Ag", "16f", 0.125, 0.4233, 0.125], ["S", "8a", 0.125, 0.125, 0.125], ["O", "32h", 0.0297, 0.2959, 0.4448]], "relaxed_in": "vdW-DF-cx", "starting_structure": "a measured one from the Crystallography Open Database", "before_relaxation": {"space_group": "Fddd", "origin_choice": 2, "cell": {"a": 5.796, "b": 10.224, "c": 12.667}, "sites": [["Ag", "16f", 0.125, 0.4437, 0.125], ["S", "8a", 0.125, 0.125, 0.125], ["O", "32h", 0.0192, 0.2888, 0.4429]]}}, "values": {"volume_Å3_per_atom": 13.58, "density_g_per_cm3": 5.45, "formation_energy_eV_per_atom": -0.858, "band_gap_eV": 1.13, "least_direct_gap_eV": 1.42, "magnetic_order": "none"}, "measured": ["Measured at an unlisted temperature: a = 5.796 Å, b = 10.224 Å and c = 12.667 Å (Brese et al., Journal of Solid State Chemistry, 1990; COD 1509700). The relaxed volume is 1.3% larger. In the measured cell, the relaxed fractional coordinates put every atom within 0.21 Å of its measured place."], "notes_on_the_results": {"notes": ["Relaxed Ag₂SO₄: space group Fddd, 14 atoms in the primitive cell, 13.58 Å³ per atom, 5.45 g/cm³", "Neighbours: Ag has 6 O (2 at 2.33, 2 at 2.49 and 2 at 2.72 Å) and 2 Ag at 2.95 Å. S has 4 O at 1.50 Å. O has 1 S at 1.50 Å and 3 Ag (1 at 2.33, 1 at 2.49 and 1 at 2.72 Å).", "Formation energy: −0.858 eV per atom, from fcc Ag (space group Fm-3m), orthorhombic S₈ (space group Fddd) and O₂ molecules.", "Magnetism: no moments. No lower state came from starting with parallel or opposed spins.", "Band gap (vdW-DF-cx): 1.13 eV, indirect, from a point near k = (0, 0, 0.85) to Γ. The least direct gap is 1.42 eV, at Γ. Here k is in the reciprocal axes of the conventional cell."]}, "run_times": {"this_calculation": ["VASP, vdW-DF-cx single point, 4 runs (14 atoms): from 35 s (32 k-points, light settings) to 92 s (32 k-points, spin-polarised, light settings) on 16 vCPUs (AMD EPYC), summing to 4.8 min.", "The learned potential PET-OMat, finite-difference Hessian to precondition DFT's relaxation, 2 runs (14 atoms): 10 to 15 s each on 4 vCPUs (Intel Xeon).", "VASP, vdW-DF-cx relaxation, 2 runs (14 atoms, 32 k-points): 2.9 min (3 steps) and 9.8 min (10 steps) on 16 vCPUs.", "VASP, vdW-DF-cx single point with band energies (14 atoms, 48 k-points, bands at 94 k-points): 2.3 min on 16 vCPUs (AMD EPYC).", "Together these used 5.3 vCPU-hours."]}}